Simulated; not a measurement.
{"material": "amorphous Hf₀.₅Ti₀.₅O₁.₇₁N₀.₁₉ on Ga₂AsSb", "family": "amorphous insulators on silicon, germanium and other cubic channels", "design": {"channel": "Ga2AsSb", "host": "Ti", "guest": "Hf", "share": 0.5, "nitrogen": 0.1}, "what": "one cell of amorphous Hf₀.₅Ti₀.₅O₁.₇₁N₀.₁₉", "formula": "Hf17Ti17N6O59", "method": "Quenched from the melt with the learned potential PET-MAD, which also gave the vibrations, and relaxed with its cell in r²SCAN (our DFT code). The gap with vibrations is from one snapshot, so its difference from the gap at rest is noisy. A gap is at Γ. It passes over one filled level for every 20 anions, and up to as many empty ones that are spread over fewer than ten atoms. The optical permittivity is from r²SCAN in VASP.", "check_against_measurements": {"summary": "This method failed its check, against internal photoemission from one group on 12 channels and photoemission from seven groups on silicon. Between channels, a change in the insulator's conduction edge over the channel's valence edge was 0.68 eV off (root mean square), where 0.5 was allowed and predicting no change gives 0.70. A change of insulator was 0.69 eV off for electrons, against 0.64, and 0.87 for holes, against 0.92. Without silica, both were about twice as far off as predicting no change. Against internal photoemission, the conduction edges of insulators other than silica lay 0.5 eV too low on silicon, on average, and 0.5 eV too high on germanium. Barriers for holes were 0.7 eV too high on average, and Al₂O₃'s and HfO₂'s on silicon 0.9 to 2.3 eV too high. Nine of the alloy channels weren't compared, SiGe among them. The channel's gap, which the barrier for electrons subtracts, is unchecked, as are the density, the permittivity and the bonds.", "properties": {}}, "caveats": ["By our own rule, a cell is partly crystallised if its cations' strongest Bragg peak is over half a perfect crystal's. Glassy ones have 0.15 to 0.4 of it, and some lie between.", "The hybrid's gaps of these glasses can miss those of real films by about 2 eV either way. Silica's is 9.9 eV against a measured 8.9 (Afanas'ev and Stesmans, 2000)."], "quench_ps": 14.1, "partly_crystallised": false, "density_g_cm3": 6.796, "optical_permittivity_zz": 5.144, "gap_ev": {"r2scan": 3.134, "hse06": 4.264, "dielectric_dependent_pbe0": 4.517, "dielectric_dependent_pbe0_with_vibrations": 4.381}, "cations": {"Hf": {"anions_around": 6.706, "median_bond_angstrom": 2.118}, "Ti": {"anions_around": 5.706, "median_bond_angstrom": 1.959}}, "largest_force_left_ev_angstrom": 0.221, "structure_from_learned_potential": {"lattice_angstrom": [[10.639, 0.0, 0.0], [0.0, 10.639, 0.0], [0.0, 0.0, 10.639]], "sites_fractional": [["O", 0.3293, 0.2318, 0.9652], ["O", 0.0698, 0.1251, 0.0177], ["O", 0.5336, 0.2414, 0.7549], ["Hf", 0.7265, 0.8237, 0.3198], ["Hf", 0.9797, 0.4831, 0.9796], ["O", 0.4287, 0.5975, 0.308], ["Ti", 0.8057, 0.5965, 0.7809], ["Hf", 0.9178, 0.0605, 0.894], ["O", 0.6545, 0.3641, 0.2629], ["O", 0.3665, 0.7972, 0.798], ["Ti", 0.3855, 0.9585, 0.8662], ["N", 0.8287, 0.2024, 0.3101], ["O", 0.5693, 0.7747, 0.0056], ["Hf", 0.1419, 0.9633, 0.1097], ["O", 0.0373, 0.1895, 0.7883], ["O", 0.7967, 0.8135, 0.1297], ["O", 0.7702, 0.2184, 0.5754], ["Ti", 0.7256, 0.505, 0.1836], ["O", 0.0163, 0.0459, 0.244], ["O", 0.1382, 0.404, 0.8996], ["Hf", 0.1281, 0.0641, 0.6428], ["Ti", 0.2788, 0.768, 0.647], ["O", 0.296, 0.5821, 0.0825], ["O", 0.7365, 0.9439, 0.6386], ["O", 0.9034, 0.4488, 0.8064], ["O", 0.5566, 0.3686, 0.515], ["N", 0.7916, 0.2069, 0.8184], ["O", 0.406, 0.8693, 0.5567], ["Hf", 0.4117, 0.1663, 0.1161], ["O", 0.7432, 0.9708, 0.9058], ["Ti", 0.6913, 0.163, 0.206], ["O", 0.0716, 0.6513, 0.9663], ["Hf", 0.6815, 0.3194, 0.9287], ["O", 0.9897, 0.9018, 0.9865], ["Hf", 0.136, 0.7237, 0.3487], ["Ti", 0.9496, 0.0916, 0.4045], ["Ti", 0.9065, 0.5744, 0.518], ["Ti", 0.9409, 0.7526, 0.0624], ["O", 0.9251, 0.5731, 0.1561], ["Hf", 0.5913, 0.8224, 0.6272], ["O", 0.423, 0.5826, 0.8825], ["O", 0.2593, 0.6532, 0.5038], ["Ti", 0.9671, 0.1938, 0.161], ["Ti", 0.1961, 0.2533, 0.8639], ["Hf", 0.9054, 0.8597, 0.5736], ["Ti", 0.3172, 0.5012, 0.2227], ["O", 0.7405, 0.755, 0.5046], ["O", 0.6486, 0.4761, 0.8255], ["O", 0.2649, 0.0812, 0.2021], ["O", 0.3366, 0.3223, 0.2186], ["O", 0.6746, 0.9891, 0.1981], ["O", 0.6416, 0.687, 0.7542], ["N", 0.9788, 0.7152, 0.4483], ["O", 0.2615, 0.8668, 0.9944], ["O", 0.9621, 0.9817, 0.7235], ["O", 0.5088, 0.6573, 0.5508], ["Ti", 0.0102, 0.4532, 0.2685], ["Hf", 0.7325, 0.3443, 0.4341], ["O", 0.7619, 0.4826, 0.6023], ["O", 0.8276, 0.1483, 0.0714], ["Ti", 0.649, 0.919, 0.0336], ["O", 0.8316, 0.6467, 0.9393], ["N", 0.1567, 0.5397, 0.2965], ["O", 0.2125, 0.6223, 0.7391], ["O", 0.0265, 0.4577, 0.5899], ["O", 0.8049, 0.4025, 0.0378], ["O", 0.5906, 0.2284, 0.0665], ["O", 0.5481, 0.8621, 0.3768], ["O", 0.2652, 0.0555, 0.7919], ["O", 0.0769, 0.2665, 0.3237], ["O", 0.0281, 0.3563, 0.118], ["O", 0.2874, 0.3646, 0.4631], ["O", 0.2354, 0.2777, 0.6906], ["O", 0.0095, 0.1901, 0.5487], ["O", 0.5368, 0.1037, 0.5448], ["O", 0.4807, 0.0095, 0.012], ["O", 0.0702, 0.7991, 0.1859], ["Hf", 0.2162, 0.4833, 0.6062], ["Ti", 0.4201, 0.7359, 0.4049], ["O", 0.2953, 0.8315, 0.3348], ["O", 0.529, 0.966, 0.7611], ["O", 0.9032, 0.6911, 0.6827], ["N", 0.8703, 0.4674, 0.3768], ["Hf", 0.258, 0.6787, 0.9253], ["O", 0.1538, 0.8662, 0.6569], ["Hf", 0.4124, 0.2583, 0.6001], ["Hf", 0.913, 0.2963, 0.6812], ["Ti", 0.5718, 0.6174, 0.9332], ["Hf", 0.6613, 0.1068, 0.7071], ["N", 0.2972, 0.118, 0.4812], ["O", 0.5951, 0.5135, 0.0679], ["O", 0.5083, 0.1278, 0.2924], ["O", 0.0523, 0.9701, 0.4864], ["Hf", 0.5651, 0.5089, 0.647], ["O", 0.6935, 0.6426, 0.2733], ["O", 0.393, 0.4453, 0.6713], ["Ti", 0.441, 0.0282, 0.4262], ["Ti", 0.2431, 0.2379, 0.351], ["O", 0.8336, 0.9601, 0.4116]]}, "structure_after_r2scan": {"lattice_angstrom": [[10.691, 0.079, 0.356], [0.079, 10.346, -0.233], [0.356, -0.233, 10.79]], "sites_fractional": [["O", 0.317, 0.1458, 0.9464], ["O", 0.066, 0.1386, 0.9963], ["O", 0.5295, 0.2836, 0.7213], ["Hf", 0.7395, 0.8157, 0.3241], ["Hf", 0.9797, 0.4913, 0.9915], ["O", 0.4435, 0.5912, 0.3125], ["Ti", 0.797, 0.5921, 0.7987], ["Hf", 0.9158, 0.0487, 0.8819], ["O", 0.6344, 0.3475, 0.2802], ["O", 0.4005, 0.8008, 0.7988], ["Ti", 0.3804, 0.976, 0.8791], ["N", 0.8213, 0.2045, 0.3047], ["O", 0.5927, 0.7366, 0.0322], ["Hf", 0.1394, 0.9828, 0.0954], ["O", 0.0355, 0.19, 0.7742], ["O", 0.8097, 0.8098, 0.1442], ["O", 0.7712, 0.2177, 0.559], ["Ti", 0.6646, 0.494, 0.1938], ["O", 0.007, 0.0626, 0.2308], ["O", 0.1443, 0.3938, 0.9097], ["Hf", 0.1472, 0.0767, 0.6248], ["Ti", 0.2769, 0.817, 0.6534], ["O", 0.3533, 0.6221, 0.0579], ["O", 0.7181, 0.9263, 0.6506], ["O", 0.8832, 0.4172, 0.8439], ["O", 0.5533, 0.3906, 0.5154], ["N", 0.7796, 0.1834, 0.8019], ["O", 0.4246, 0.8758, 0.57], ["Hf", 0.4124, 0.1621, 0.1104], ["O", 0.7542, 0.9458, 0.9239], ["Ti", 0.6802, 0.1689, 0.2023], ["O", 0.0938, 0.6461, 0.9729], ["Hf", 0.718, 0.312, 0.942], ["O", 0.9966, 0.9068, 0.9876], ["Hf", 0.1586, 0.7764, 0.3707], ["Ti", 0.9248, 0.077, 0.396], ["Ti", 0.9088, 0.5717, 0.5284], ["Ti", 0.9644, 0.7586, 0.0791], ["O", 0.9569, 0.6012, 0.169], ["Hf", 0.5668, 0.8183, 0.6843], ["O", 0.4184, 0.5623, 0.842], ["O", 0.2917, 0.6823, 0.5026], ["Ti", 0.9498, 0.2169, 0.172], ["Ti", 0.1763, 0.2329, 0.8706], ["Hf", 0.8921, 0.8593, 0.5784], ["Ti", 0.3386, 0.5218, 0.2014], ["O", 0.8085, 0.7239, 0.4694], ["O", 0.6397, 0.4658, 0.865], ["O", 0.2541, 0.0945, 0.1987], ["O", 0.3321, 0.3325, 0.1972], ["O", 0.6829, 0.995, 0.1949], ["O", 0.6373, 0.674, 0.7824], ["N", 0.0558, 0.6433, 0.4777], ["O", 0.2633, 0.8725, 0.9841], ["O", 0.9716, 0.9632, 0.7176], ["O", 0.5369, 0.6567, 0.5692], ["Ti", 0.0274, 0.4906, 0.2805], ["Hf", 0.7288, 0.3545, 0.4407], ["O", 0.7683, 0.4627, 0.6357], ["O", 0.8248, 0.1808, 0.0601], ["Ti", 0.6518, 0.9007, 0.0458], ["O", 0.8616, 0.6488, 0.9416], ["N", 0.1873, 0.5781, 0.2714], ["O", 0.2023, 0.6695, 0.7285], ["O", 0.0272, 0.4396, 0.6198], ["O", 0.7883, 0.4379, 0.075], ["O", 0.5905, 0.2243, 0.059], ["O", 0.5641, 0.8564, 0.3767], ["O", 0.2423, 0.9759, 0.7581], ["O", 0.0772, 0.2943, 0.3213], ["O", 0.0195, 0.3739, 0.1302], ["O", 0.2728, 0.3749, 0.4546], ["O", 0.2594, 0.2199, 0.7044], ["O", 0.0009, 0.1551, 0.5363], ["O", 0.5221, 0.1131, 0.5246], ["O", 0.4877, 0.9861, 0.0212], ["O", 0.0919, 0.8209, 0.1884], ["Hf", 0.1959, 0.5273, 0.5788], ["Ti", 0.4544, 0.7217, 0.4277], ["O", 0.3342, 0.8601, 0.3499], ["O", 0.5169, 0.0069, 0.7716], ["O", 0.8816, 0.6932, 0.689], ["N", 0.8765, 0.4678, 0.3875], ["Hf", 0.2668, 0.6844, 0.9089], ["O", 0.1657, 0.8891, 0.5564], ["Hf", 0.3948, 0.273, 0.5707], ["Hf", 0.9035, 0.2954, 0.6755], ["Ti", 0.5263, 0.5911, 0.9669], ["Hf", 0.6407, 0.1259, 0.676], ["N", 0.2833, 0.1214, 0.4639], ["O", 0.5338, 0.4777, 0.0925], ["O", 0.4902, 0.1196, 0.2742], ["O", 0.0062, 0.9071, 0.417], ["Hf", 0.5413, 0.4905, 0.6893], ["O", 0.6845, 0.6337, 0.2869], ["O", 0.3558, 0.4575, 0.6505], ["Ti", 0.4265, 0.0143, 0.4074], ["Ti", 0.2338, 0.2473, 0.3349], ["O", 0.7934, 0.9773, 0.4357]]}, "run_times": ["r²SCAN and HSE06 on the channel's crystal in our DFT code (8 atoms): 91 s on 16 vCPUs (AMD EPYC).", "melt, quench and vibrations of the glass with PET-MAD, 6 runs (99 atoms): 1,106 to 1,254 s each on 4 vCPUs (Intel Xeon).", "r²SCAN relaxation of the glass in our DFT code, 6 runs (99 atoms): 275 to 883 s each on 16 vCPUs (AMD EPYC, Intel Xeon).", "levels of the glass in our DFT code, once with HSE06 and twice with dielectric-dependent PBE0, 6 runs (99 atoms): 352 to 771 s each on 16 vCPUs (AMD EPYC).", "melt and quench of the insulator on the channel with PET-MAD, 10 runs (239 atoms): 547 to 1,084 s each on 16 vCPUs (AMD EPYC, Intel Xeon).", "r²SCAN relaxation of the stack in our DFT code, 10 runs (239 atoms): 339 to 561 s each on 16 vCPUs (AMD EPYC, Intel Xeon)."]}